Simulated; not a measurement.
{"formula": "ScHfSn4", "space_group": "Amm2", "property": "optical response and colour of a metal", "method": {"name": "r²SCAN", "program": "dft", "known_error": "In our tests on 21 metals, its reflectance near 633 nm missed the measured one by 4 percentage points in the median, but by 19 to 28 in copper, TiN and AuAl₂, and in an earlier test by 38 in VN."}, "notes": ["The spectrum is that of independent particles, without local fields or spin–orbit coupling. The free electrons' damping isn't calculated, but taken as 0.1 eV. The transitions between bands are smeared by 0.1 eV, and their lifetimes, which would smooth peaks and dips, are left out.", "A reflectance is a flat surface's at normal incidence, and the colour is that of its mirror reflection in daylight. They and ε are means over polarisations. The film is free-standing and has that mean ε, and the sunlight is AM1.5G. The sphere is far smaller than the wavelength, and a value for a range is a mean over photon energy.", "The lowest plasmon is taken as the first energy at which ε₁ rises through zero with an ε₂ under 2, or under 5 if that zero is sharp. The strongest peak of energy loss can lie far higher. Over 8 eV ε₁ often grazes zero, so the plasmon can be many eV wide, and another zero could have counted. Its energy hasn't been tested against measurement."], "values": {"unscreened_plasma_energy_of_free_electrons_eV": 3.96, "least_unscreened_plasma_energy_over_polarisations_eV": 2.95, "polarisation_of_plasmon_and_onset": "along b", "lowest_plasmon_eV": 14.74, "interband_onset_eV": null, "reflectance_percent": {"450 nm": 55, "550 nm": 57, "633 nm": 57, "650 nm": 57}, "permittivity_at_633_nm": {"ε1": 1.2, "ε2": 27}, "interband_ε2": {"0.5 eV": 63, "0.75 eV": 49, "1 eV": 46, "1.25 eV": 39, "1.5 eV": 31, "2 eV": 27, "3 eV": 20, "5 eV": 10}, "colour_CIELAB": {"L*": 80, "a*": 0, "b*": 1, "C*": 1}, "sunlight_absorbed_by_an_opaque_piece_percent": 39, "daylight_through_a_10_nm_film_percent": 18, "width_of_hyperbolic_range_eV": 0.0, "absorption_of_a_small_sphere_in_water_um2_per_um3": {"400 to 700 nm": 12, "700 to 1350 nm": 4.0}, "mean_interband_ε2_from_800_to_2500_nm": 45}, "structure": {"cell": {"a": 4.21, "b": 4.162, "c": 15.804}, "sites": [["Sc", "2a", 0, 0, 0], ["Hf", "2b", 0.5, 0, 0.2033], ["Sn", "2a", 0, 0, 0.349], ["Sn", "2a", 0, 0, 0.6662], ["Sn", "2b", 0.5, 0, 0.5359], ["Sn", "2b", 0.5, 0, 0.8504]], "relaxed_in": "r²SCAN", "starting_structure": "a calculated one from the Open Quantum Materials Database"}, "ground_state": {"method": "r²SCAN", "program": "dft", "energy_above_hull_meV_per_atom": 17, "magnetic_order": "none"}, "notes_on_the_results": {"notes": ["The free electrons' plasma energy is 3.96 eV (3.9 along a, 4.9 along b and 2.9 along c). The plasmon is given for light polarised along b, where the crystal conducts best. That polarisation's ε₁ first rises through zero at 1.94 eV, but with an ε₂ of 21 that is too damped to count as a plasmon. The lowest zero that is sharp, or has little loss, is the plasmon at 14.74 eV.", "For light polarised along b, the ε₂ of the transitions between bands is already over 1 at 0.3 eV, the lowest energy that is looked at, so no onset is given. A clear window, in which it stays under 1 just above the plasmon, is looked for only where the plasmon lies under 5 eV.", "At 633 nm, depending on the polarisation, it reflects 55% along a, 54% along b and 63% along c, a contrast of 8 points by the unrounded values.", "The absorption of a small sphere of it in water has no strong, clear peak between 0.5 and 5 eV, but rises to 46 μm² per μm³ by 5 eV. The sphere's plasmon needs ε₁ near −3.5 and a small ε₂.", "From 0.37 eV to 1.94 eV, ε₁ is negative for one polarisation and positive for another, and that is the widest of several such stretches. But to count as hyperbolic it has to be larger in size than ε₂ in both, and no such range is 0.05 eV wide. Within that stretch it comes nearest at 0.52 eV, where ε is −17 + 89i along a, −53 + 76i along b and 24 + 54i along c."]}, "run_times": {"this_property": ["r²SCAN single point with independent-particle optics (6 atoms, 450 k-points, 225-point k-mesh for the optics, 97 bands, k·p interpolation between the k-points): 77 s on 4 vCPUs (AMD EPYC)."]}}